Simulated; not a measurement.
{"material": "amorphous SiO₂/largely crystalline HfO₂ with an oxide layer of 75% Sn and 25% Li", "family": "dipole layers between amorphous silica and largely crystalline hafnia", "design": {"dopant": "Sn", "codopant": "Li", "share": 25}, "added_cations_1e14_per_cm2": {"Li": 1.81, "Sn": 5.44}, "method": "Learned potentials made this structure. NEP89 quenched the two films, and PET-MAD relaxed them, and then, with every mass set to 25 u, melted the middle of the stack at 5000 K, held it at 3200 K for 4.5 ps, cooled it to 1400 K in 9 ps and then to 100 K, and relaxed it. r²SCAN at 500 eV (PAW, Γ point, dipole correction) then relaxed it for up to 12 steps, towards 0.12 eV/Å. Atoms tagged 0 stayed where the potentials put them, and those tagged 2 moved as one body. The undoped stacks' and crystalline oxides' values were calculated beforehand in the DFT code, with the same PAW files. A threshold shift is the vacuum step of a blank, which is the same stack with a layer of HfO₂, less this stack's.", "check_against_measurements": "This method missed its check: for six elements, differences between mean shifts were 0.32 V off, where 0.25 was allowed and predicting no change gives 0.44. That supports a large change's direction, and not its size. The other quantities are unchecked. No measured shift was compared for Li. No measured shift was compared for Sn.", "limits": "There is no silicon channel, gate metal or fixed charge, and the layer was put at the interface by hand. The potentials have no explicit long-range electrostatics. PET-MAD's energies favour large dipoles more than r²SCAN's do, so it probably exaggerates differences between layers. The slab's free faces can set its gap. The melt's height is fixed by an assumed volume for each oxide, which the added thickness mostly repeats.", "note": "This is one small glass. Its step scatters from glass to glass by 0.6 to 1.2 V, depending on the layer, so only the mean of many is a prediction. A state's shares are as the DFT code divides it among the atoms, and another division would give other shares.", "zero_of_the_shifts": "The blank only adds HfO₂ to HfO₂, which should shift nothing, yet its vacuum step lies 0.26 ± 0.05 V from that of the stack with no layer, for an unknown cause. So the zero of these shifts is unsure by about that much, and those from the blank were mostly more negative than the measured ones.", "threshold_shift_of_all_cells_V": {"mean": -0.307, "standard_error": 0.076, "cells": 122, "mean_from_the_stack_with_no_layer": -0.059}, "r2SCAN": {"vacuum_step_hafnia_less_silica_eV": -1.621, "slab_gap_eV": 3.169, "highest_filled_state_shares": {"Si": 0.0, "O": 0.95, "Hf": 0.05, "Sn": 0.0, "Li": 0.0}, "lowest_empty_state_shares": {"Si": 0.01, "O": 0.56, "Hf": 0.13, "Sn": 0.28, "Li": 0.01}, "threshold_shift_V": 0.005, "largest_force_left_eV_per_angstrom": 0.131, "dopants": {"Li": {"effective_coordination_number": 2.86, "oxygen_bond_angstrom": 2.065, "share_of_its_oxygens_on_Si": 0.67, "share_of_its_oxygens_on_Hf": 0.5}, "Sn": {"effective_coordination_number": 4.89, "oxygen_bond_angstrom": 2.029, "share_of_its_oxygens_on_Si": 0.36, "share_of_its_oxygens_on_Hf": 0.64}}, "Si_O_Si_bridges": 42, "oxygens_on_one_Si": 12, "O_O_bonds": 0}, "structure_from_the_learned_potentials": {"cell_angstrom": [10.5, 10.5, 29.0], "elements": "Si O Si O O O O O O Si O O O O Si Si O Si O Si O O O O Si O Si Si O O Si O O Si Si Si O O O Si O Si O O O Si Si Si Si O O O O O O O O O O O Si Si O O Si O O Si O O O O Hf O O O O O O O O O O O Hf Hf Hf O Hf O O O O O Hf Hf O O Hf O Hf O O O Hf O O O O Hf Hf O O Hf O O O O Hf Hf O O Hf Hf O O Hf O O Hf O O O Hf Hf O O O Hf O Hf O Hf O O O O O O Sn Sn O O Sn O Sn O Li O Li Sn O Sn O O", "tags": "111010101100101011100001100001100000100110101101111001101110001000011100111121222112111212221112212122221211222122212111211211122111122112212222111111111111111111111", "positions_angstrom": [[6.312, 9.83, 11.028], [0.257, 0.676, 10.588], [2.518, 8.419, 11.789], [9.895, 1.526, 6.374], [6.124, 3.174, 12.507], [2.95, 8.216, 5.652], [0.531, 8.808, 15.901], [3.954, 6.67, 9.077], [0.204, 1.283, 13.096], [0.441, 0.016, 12.103], [7.539, 0.433, 5.606], [5.524, 9.154, 5.577], [9.897, 9.37, 12.572], [8.316, 4.594, 8.018], [6.921, 7.87, 13.191], [4.426, 3.384, 8.9], [2.84, 2.427, 13.499], [7.236, 4.274, 9.217], [1.652, 2.769, 10.923], [0.412, 2.685, 6.917], [1.203, 8.597, 7.563], [1.874, 0.763, 8.542], [1.94, 2.366, 6.501], [7.369, 5.428, 10.364], [8.286, 5.863, 11.624], [10.326, 4.081, 6.352], [7.068, 9.426, 6.047], [8.041, 10.284, 8.647], [0.317, 2.795, 8.546], [5.452, 8.766, 10.166], [2.134, 3.469, 12.445], [9.375, 7.399, 7.598], [2.1, 6.208, 7.146], [9.219, 7.242, 5.98], [4.06, 9.236, 6.307], [2.875, 1.327, 7.352], [0.706, 4.074, 13.054], [3.12, 4.274, 8.572], [8.546, 5.795, 5.655], [9.736, 1.595, 14.38], [6.37, 9.285, 12.561], [1.636, 7.568, 6.374], [4.87, 4.393, 14.699], [5.764, 4.244, 8.547], [7.281, 2.897, 10.138], [6.001, 2.452, 11.113], [8.265, 1.59, 6.483], [4.16, 8.271, 9.331], [0.498, 6.724, 10.644], [4.607, 2.952, 10.43], [7.706, 10.026, 10.194], [0.289, 7.352, 5.447], [3.415, 0.221, 6.308], [9.829, 5.691, 11.098], [2.875, 8.716, 10.21], [9.588, 9.929, 8.311], [8.303, 4.972, 12.988], [5.784, 0.845, 11.188], [7.948, 7.378, 12.013], [7.849, 1.303, 8.061], [10.303, 8.498, 8.361], [2.657, 5.803, 8.621], [1.429, 5.886, 9.648], [7.112, 9.356, 7.679], [8.732, 4.411, 6.474], [4.313, 8.902, 7.858], [8.168, 8.371, 5.446], [1.081, 1.766, 9.665], [1.929, 9.863, 12.29], [10.387, 8.007, 9.881], [4.19, 2.051, 7.997], [7.878, 3.098, 5.981], [4.159, 9.739, 17.484], [4.136, 0.3, 15.768], [10.476, 1.294, 17.593], [7.858, 1.051, 19.675], [0.748, 4.278, 23.553], [4.059, 3.133, 19.291], [4.249, 4.279, 23.553], [0.749, 9.528, 23.554], [9.501, 1.869, 21.544], [2.612, 5.86, 17.759], [3.115, 4.749, 12.212], [7.749, 9.527, 23.553], [5.837, 2.023, 19.407], [2.422, 7.196, 19.332], [5.901, 7.314, 19.34], [4.25, 9.527, 23.554], [4.32, 4.73, 18.081], [6.0, 9.844, 21.734], [5.998, 1.871, 21.544], [9.5, 9.844, 21.733], [7.707, 8.317, 14.539], [2.547, 8.406, 17.271], [1.467, 6.875, 16.093], [2.498, 8.377, 23.124], [4.246, 7.087, 23.491], [1.161, 3.131, 19.085], [9.5, 3.128, 23.126], [10.302, 6.746, 14.553], [4.25, 5.712, 22.023], [7.752, 4.278, 23.554], [7.752, 7.086, 23.494], [4.251, 1.837, 23.501], [9.479, 7.395, 19.397], [2.499, 4.596, 21.735], [4.311, 0.699, 19.959], [7.578, 8.484, 19.759], [9.5, 4.592, 21.731], [6.0, 3.127, 23.127], [9.5, 8.376, 23.125], [4.138, 8.392, 19.349], [0.75, 7.086, 23.498], [4.251, 0.465, 22.028], [2.494, 7.123, 21.54], [9.119, 6.503, 17.707], [0.75, 1.837, 23.5], [9.214, 0.225, 15.033], [0.897, 3.252, 17.059], [0.752, 9.852, 17.662], [2.501, 1.875, 21.546], [6.31, 3.591, 18.236], [9.774, 2.026, 19.36], [2.5, 3.129, 23.128], [9.258, 3.568, 18.212], [0.107, 2.639, 15.319], [2.552, 1.718, 19.512], [6.001, 4.595, 21.736], [6.0, 7.12, 21.542], [9.867, 4.714, 14.489], [4.259, 5.835, 19.82], [2.842, 6.5, 14.902], [2.534, 0.426, 17.979], [7.751, 0.462, 22.026], [0.749, 5.714, 22.024], [5.999, 8.682, 17.616], [7.702, 5.887, 19.818], [7.75, 1.836, 23.496], [0.751, 0.464, 22.027], [0.532, 5.004, 16.208], [7.752, 5.711, 22.024], [9.503, 7.12, 21.542], [6.0, 8.377, 23.124], [2.501, 9.848, 21.737], [5.92, 0.68, 17.925], [0.805, 8.479, 19.151], [5.891, 5.993, 17.752], [5.993, 2.045, 15.097], [3.744, 7.778, 12.575], [4.073, 5.962, 13.471], [7.821, 4.966, 17.81], [0.753, 0.675, 19.961], [0.687, 6.129, 19.936], [9.627, 8.757, 14.452], [8.637, 2.69, 13.886], [7.442, 9.908, 18.346], [5.942, 6.637, 13.522], [6.031, 0.182, 14.869], [1.319, 7.305, 11.887], [10.018, 3.55, 11.68], [4.011, 2.332, 15.119], [9.276, 9.348, 18.027], [6.824, 3.688, 14.277], [8.031, 4.606, 15.696], [2.966, 3.176, 16.691]]}, "structure_after_r2SCAN": {"cell_angstrom": [10.5, 10.5, 29.0], "elements": "Si O Si O O O O O O Si O O O O Si Si O Si O Si O O O O Si O Si Si O O Si O O Si Si Si O O O Si O Si O O O Si Si Si Si O O O O O O O O O O O Si Si O O Si O O Si O O O O Hf O O O O O O O O O O O Hf Hf Hf O Hf O O O O O Hf Hf O O Hf O Hf O O O Hf O O O O Hf Hf O O Hf O O O O Hf Hf O O Hf Hf O O Hf O O Hf O O O Hf Hf O O O Hf O Hf O Hf O O O O O O Sn Sn O O Sn O Sn O Li O Li Sn O Sn O O", "tags": "111010101100101011100001100001100000100110101101111001101110001000011100111121222112111212221112212122221211222122212111211211122111122112212222111111111111111111111", "positions_angstrom": [[6.292, 9.921, 11.071], [0.211, 0.702, 10.538], [2.515, 8.4, 11.707], [9.895, 1.526, 6.374], [5.866, 3.588, 12.379], [2.95, 8.216, 5.652], [0.628, 8.909, 15.492], [3.954, 6.67, 9.077], [0.137, 1.21, 13.047], [0.416, -0.014, 12.012], [7.539, 0.433, 5.606], [5.524, 9.154, 5.577], [9.827, 9.358, 12.401], [8.316, 4.594, 8.018], [6.867, 7.83, 13.151], [4.426, 3.384, 8.9], [2.73, 2.406, 13.311], [7.23, 4.322, 9.196], [1.796, 2.683, 10.767], [0.412, 2.685, 6.917], [1.203, 8.597, 7.563], [1.874, 0.763, 8.542], [1.94, 2.366, 6.501], [7.289, 5.568, 10.226], [8.249, 5.924, 11.466], [10.326, 4.081, 6.352], [7.068, 9.426, 6.047], [8.041, 10.284, 8.647], [0.317, 2.795, 8.546], [5.35, 8.945, 10.19], [2.059, 3.441, 12.232], [9.375, 7.399, 7.598], [2.1, 6.208, 7.146], [9.219, 7.242, 5.98], [4.06, 9.236, 6.307], [2.875, 1.327, 7.352], [0.578, 4.005, 12.715], [3.12, 4.274, 8.572], [8.546, 5.795, 5.655], [9.469, 1.568, 14.134], [6.328, 9.292, 12.591], [1.636, 7.568, 6.374], [4.791, 4.402, 14.861], [5.764, 4.244, 8.547], [7.319, 3.005, 10.223], [5.997, 2.57, 11.152], [8.265, 1.59, 6.483], [4.129, 8.292, 9.327], [0.505, 6.753, 10.607], [4.606, 2.852, 10.384], [7.661, 10.071, 10.194], [0.289, 7.352, 5.447], [3.415, 0.221, 6.308], [9.774, 5.801, 10.967], [2.785, 8.72, 10.118], [9.588, 9.929, 8.311], [8.279, 4.898, 12.725], [5.934, 0.971, 11.438], [7.874, 7.403, 11.95], [7.849, 1.303, 8.061], [10.303, 8.498, 8.361], [2.657, 5.803, 8.621], [1.425, 5.89, 9.63], [7.112, 9.356, 7.679], [8.732, 4.411, 6.474], [4.313, 8.902, 7.858], [8.168, 8.371, 5.446], [1.074, 1.753, 9.617], [1.902, 9.832, 12.234], [10.434, 8.074, 9.884], [4.19, 2.051, 7.997], [7.878, 3.098, 5.981], [4.248, 9.724, 17.125], [4.15, 0.161, 15.32], [10.531, 1.267, 17.068], [7.942, 0.981, 19.117], [0.859, 4.229, 22.954], [4.205, 3.144, 18.638], [4.36, 4.23, 22.954], [0.86, 9.478, 22.955], [9.612, 1.82, 20.945], [2.747, 5.832, 17.197], [3.067, 4.717, 12.069], [7.86, 9.477, 22.954], [5.951, 2.006, 18.817], [2.545, 7.124, 18.791], [5.991, 7.289, 18.784], [4.362, 9.478, 22.954], [4.461, 4.722, 17.342], [6.111, 9.795, 21.135], [6.109, 1.822, 20.945], [9.612, 9.795, 21.134], [7.68, 8.22, 14.491], [2.599, 8.394, 16.9], [1.449, 6.929, 15.721], [2.61, 8.328, 22.525], [4.357, 7.038, 22.892], [1.152, 3.118, 18.637], [9.611, 3.078, 22.527], [10.26, 6.83, 14.257], [4.361, 5.663, 21.424], [7.863, 4.229, 22.955], [7.863, 7.036, 22.895], [4.362, 1.788, 22.902], [9.593, 7.416, 18.853], [2.61, 4.547, 21.136], [4.408, 0.675, 19.324], [7.679, 8.461, 19.192], [9.612, 4.542, 21.132], [6.111, 3.078, 22.528], [9.612, 8.327, 22.526], [4.254, 8.381, 18.867], [0.861, 7.036, 22.899], [4.362, 0.416, 21.429], [2.605, 7.074, 20.941], [9.272, 6.498, 17.164], [0.862, 1.787, 22.9], [8.948, 0.218, 14.852], [0.796, 3.251, 16.616], [0.89, 9.869, 17.31], [2.612, 1.825, 20.947], [6.455, 3.57, 17.668], [9.839, 1.971, 18.839], [2.611, 3.08, 22.529], [9.344, 3.553, 17.714], [-0.314, 2.774, 14.992], [2.67, 1.827, 18.891], [6.112, 4.546, 21.137], [6.112, 7.071, 20.943], [9.879, 4.853, 14.132], [4.386, 5.812, 19.212], [2.796, 6.619, 14.514], [2.628, 0.447, 17.465], [7.862, 0.413, 21.427], [0.86, 5.665, 21.425], [6.074, 8.658, 17.104], [7.82, 5.86, 19.264], [7.861, 1.786, 22.897], [0.862, 0.415, 21.428], [0.659, 5.01, 15.731], [7.863, 5.662, 21.425], [9.614, 7.071, 20.943], [6.111, 8.328, 22.525], [2.612, 9.799, 21.138], [6.05, 0.661, 17.342], [0.905, 8.45, 18.748], [6.043, 5.999, 17.182], [5.902, 1.967, 14.697], [3.829, 7.719, 12.313], [4.084, 5.901, 13.266], [7.933, 4.98, 17.354], [0.855, 0.621, 19.359], [0.811, 6.063, 19.339], [9.545, 8.805, 14.277], [8.312, 2.404, 13.362], [7.55, 9.87, 17.742], [5.93, 6.558, 13.466], [6.011, 0.114, 14.283], [1.333, 7.28, 11.868], [9.356, 3.098, 11.848], [3.932, 2.153, 14.847], [9.395, 9.304, 17.536], [6.758, 3.665, 14.117], [8.062, 4.616, 15.306], [2.834, 2.973, 16.35]]}, "run_times": ["melt and quench of 2 cells with the learned potential PET-MAD, 64 runs (165 atoms): 2,043 to 7,352 s each on 4 vCPUs (AMD EPYC, Intel Xeon).", "r²SCAN relaxation, 126 runs (165 atoms): 115 to 735 s each on 16 vCPUs (AMD EPYC, Intel Xeon).", "HSE06 single point, 3 runs (165 atoms): 440 to 572 s each on 16 vCPUs (AMD EPYC)."]}